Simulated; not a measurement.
{"material": "Ti₂In₅ on AlGaN₂(10-10)", "family": "contacts to nitride semiconductors", "design": {"semiconductor": "AlGaN2", "face": "(10-10)", "contact": "Ti2In5"}, "name": "Ti₂In₅ on AlGaN₂(10-10)", "semiconductor": "AlGaN2", "semiconductor_face": "(10-10)", "contact": "Ti2In5", "contact_structure": "relaxed from COD 7222709", "contact_space_group": "P4/mbm", "spin": "none, so any magnetic order is left out", "terminating_element": null, "segregated_element": null, "method": "Periodic cells of alternating semiconductor and contact, each with two interfaces and its own orientation of the contact, which takes the strain. The learned potential PET-MAD chose each cell's endings and arrangement. Our DFT code then relaxed all but the semiconductor's middle in r²SCAN (PAW, 480 eV). A barrier joins r²SCAN's Fermi level to the bulk's HSE06 band edges through the electrostatic potential in that middle, with spin–orbit coupling in the valence edge. It is the named face's, and the interface energy is the mean of that face's and the opposite one's. The interface energy is against the bulk semiconductor and the strained contact, whose strain energy is the learned potential's, at the chemical potentials given, which are in the middle of any range that is left free, and against the pure element for any added atoms. That with no reservoir has each cell at the potentials that favour it least, of those that the two crystals allow with the difference between the two mixed elements held as given. A relaxation has settled once its forces are under 0.12 eV/Å and the next step promises under 0.03 eV, or once they are under 0.35 eV/Å and two steps have gained under 0.03 eV.", "check_against_measurements": {"summary": "This method failed its comparison with measurements on such contacts. Against published electron barriers of 13 contacts on GaN and AlN, it was 1.16 eV off (root mean square), though studies of n-type and p-type layers differ by more than that among themselves. Within one study, the difference between two contacts was 1.00 eV off, which is worse than the 0.42 eV of predicting none. AlGaN₂, BN, most compounds and interface energies are unchecked. That comparison came before the search was made to favour stoichiometric faces, and a rerun of most of its cases was still worse than predicting none. The calculated gaps of GaN and AlN are 3.15 and 5.61 eV, against a measured 3.43 (Liu et al., MRS Proceedings) and 6.02 (Physical Review B 82, 075208, 2010). So these values are this method's, and aren't known to be a real contact's.", "properties": {}}, "notes": ["with one cell, the barrier is that of the arrangement found, and another search could give a different one", "this face is nonpolar, but the ordered crystal's two sides differ, so the barrier is one side's, and is rough, as the potential's slope in the semiconductor's middle is followed in a straight line to the face", "every interface is clean and at 0 K; the search lets the outer 3 to 4 Å of each crystal mix, which for a reactive metal can take up most or all of the contact, as that may be only 11 Å thick", "the search is short and can miss the lowest arrangement, and the barriers have no image lowering or band bending", "the k-mesh is shifted to leave out the zone's centre, so states at a band's very edge aren't sampled; a negative barrier means that the Fermi level lies in the band, and its size is rough", "VASP supplied the band edges' small steps from the k-mesh to the true extrema, and the spin–orbit shift", "the two mixed elements' chemical potentials differ as the energies of formation of AlN and GaN do, or as nearly as the contact allows", "in choosing the cells, any more or less N than a stoichiometric face has was priced at whichever end of the semiconductor's range of chemical potentials favours it least", "AlGaN₂ is an ordered crystal, which stands for the alloy with equal parts"], "electron_barrier_eV": 1.46, "hole_barrier_eV": 2.72, "hse06_band_gap_eV": 4.18, "interface_energy_J_per_m2": 0.82, "interface_energy_with_no_reservoir_J_per_m2": 1.11, "values_are": "means over the cells", "cells_without_a_result": 0, "barrier_standard_error_eV": 0.27, "barrier_standard_error_is": "from the 0.27 eV by which such a contact's cells usually scatter", "chemical_potentials_against_the_elements_eV": {"Al": -2.6, "Ga": -0.65, "N": -0.65, "Ti": -0.43, "In": -0.17}, "cells": [{"contact_face": "(100)", "contact_strains_percent": [5.3, 1.6], "area_angstrom2": 64.1, "formula": "Al32Ga36In34N70Ti16", "electron_barrier_eV": 1.46, "hole_barrier_eV": 2.72, "interface_energy_J_per_m2": 0.82, "rough_electron_barrier_at_the_opposite_face_eV": 1.4, "k_mesh": [4, 4, 1], "largest_force_eV_per_angstrom": 0.064, "relaxation_settled": true, "thickest_mixed_layer_angstrom": 0.5, "contact_atoms": 50, "contact_atoms_over_3.6_angstrom_from_the_semiconductors": 33, "structure_from_the_learned_potential": {"lattice_angstrom": [[6.291, 0.0, 0.0], [0.0, 10.195, 0.0], [1.575, 1.368, 41.581]], "species": ["In", "In", "In", "In", "In", "In", "In", "In", "Ti", "Ti", "Ti", "Ti", "N", "N", "N", "Ga", "Ga", "Ga", "Ga", "N", "N", "Al", "Al", "N", "N", "N", "N", "Al", "Al", "N", "N", "N", "N", "Ga", "Ga", "Ga", "Ga", "Al", "N", "Al", "N", "Al", "N", "Al", "N", "Ga", "N", "Ga", "N", "Ga", "N", "Ga", "N", "Al", "N", "Al", "N", "Al", "N", "Al", "N", "Ga", "N", "Ga", "N", "Ga", "N", "Ga", "N", "Al", "N", "Al", "N", "Al", "N", "Al", "N", "Ga", "N", "Ga", "N", "Ga", "N", "Ga", "N", "Al", "N", "Al", "N", "Al", "N", "Al", "N", "Ga", "N", "Ga", "N", "Ga", "N", "Ga", "N", "Al", "N", "Al", "N", "Al", "N", "Al", "N", "Ga", "N", "Ga", "N", "Ga", "N", "Ga", "N", "Al", "Al", "Al", "Al", "N", "N", "N", "N", "Ga", "Ga", "N", "N", "N", "N", "Ga", "Ga", "Al", "Al", "Al", "N", "Al", "N", "N", "N", "N", "N", "N", "Ga", "Ga", "N", "Ga", "Ga", "Ti", "Ti", "Ti", "Ti", "N", "In", "In", "In", "In", "In", "In", "In", "In", "In", "In", "Ti", "Ti", "In", "In", "In", "In", "Ti", "Ti", "In", "In", "In", "In", "In", "In", "Ti", "Ti", "In", "In", "In", "In", "Ti", "Ti", "In", "In"], "cartesian_positions_angstrom": [[4.766, 7.983, -15.285], [1.543, 7.985, -15.277], [1.575, 0.646, -14.329], [4.675, 0.639, -14.328], [3.156, 6.207, -13.662], [1.5, 3.479, -13.319], [4.786, 3.47, -13.322], [0.001, 8.306, -12.74], [6.289, 0.806, -11.631], [3.145, 10.187, -11.573], [6.29, 5.451, -11.454], [3.145, 4.878, -11.262], [3.147, 8.396, -11.252], [1.58, 0.65, -10.5], [4.71, 0.648, -10.501], [4.555, 2.69, -10.501], [1.745, 2.69, -10.5], [4.722, 7.653, -10.473], [1.571, 7.657, -10.473], [4.704, 5.663, -10.353], [1.588, 5.666, -10.354], [1.568, 10.214, -8.651], [4.724, 10.212, -8.652], [4.736, 8.314, -8.668], [1.554, 8.315, -8.667], [4.72, 3.202, -8.614], [1.571, 3.202, -8.614], [4.728, 5.082, -8.529], [1.566, 5.083, -8.53], [3.146, 0.569, -7.751], [6.29, 0.572, -7.747], [3.146, 5.688, -7.692], [0.001, 5.687, -7.685], [3.145, 7.656, -7.73], [6.291, 2.527, -7.724], [6.291, 7.652, -7.714], [3.145, 2.53, -7.702], [3.146, 0.008, -5.897], [3.145, 8.311, -5.928], [3.146, 5.105, -5.868], [3.145, 3.212, -5.908], [0.0, 0.01, -5.895], [-0.0, 8.313, -5.917], [0.001, 5.099, -5.866], [-0.0, 3.207, -5.916], [1.573, 7.647, -4.994], [1.573, 5.681, -4.994], [1.573, 2.55, -4.994], [1.573, 0.584, -4.994], [4.718, 7.647, -4.994], [4.718, 5.681, -4.994], [4.718, 2.55, -4.994], [4.718, 0.584, -4.994], [4.718, 0.012, -3.178], [4.718, 8.314, -3.178], [4.718, 5.109, -3.178], [4.718, 3.217, -3.178], [1.573, 0.012, -3.178], [1.573, 8.314, -3.178], [1.573, 5.109, -3.178], [1.573, 3.217, -3.178], [3.145, 7.647, -2.27], [3.145, 5.681, -2.27], [3.145, 2.55, -2.27], [3.145, 0.584, -2.27], [0.0, 7.647, -2.27], [0.0, 5.681, -2.27], [0.0, 2.55, -2.27], [0.0, 0.584, -2.27], [0.0, 0.012, -0.454], [0.0, 8.314, -0.454], [0.0, 5.109, -0.454], [0.0, 3.217, -0.454], [3.145, 0.012, -0.454], [3.145, 8.314, -0.454], [3.145, 5.109, -0.454], [3.145, 3.217, -0.454], [4.718, 7.647, 0.454], [4.718, 5.681, 0.454], [4.718, 2.55, 0.454], [4.718, 0.584, 0.454], [1.573, 7.647, 0.454], [1.573, 5.681, 0.454], [1.573, 2.55, 0.454], [1.573, 0.584, 0.454], [1.573, 0.012, 2.27], [1.573, 8.314, 2.27], [1.573, 5.109, 2.27], [1.573, 3.217, 2.27], [4.718, 0.012, 2.27], [4.718, 8.314, 2.27], [4.718, 5.109, 2.27], [4.718, 3.217, 2.27], [0.0, 7.647, 3.178], [0.0, 5.681, 3.178], [0.0, 2.55, 3.178], [0.0, 0.584, 3.178], [3.145, 7.647, 3.178], [3.145, 5.681, 3.178], [3.145, 2.55, 3.178], [3.145, 0.584, 3.178], [3.145, 0.012, 4.994], [3.145, 8.314, 4.994], [3.145, 5.109, 4.994], [3.145, 3.217, 4.994], [0.0, 0.012, 4.994], [0.0, 8.314, 4.994], [0.0, 5.109, 4.994], [0.0, 3.217, 4.994], [1.572, 7.648, 5.881], [1.572, 5.683, 5.91], [1.571, 2.552, 5.894], [1.572, 0.589, 5.911], [4.719, 7.648, 5.881], [4.718, 5.683, 5.91], [4.72, 2.552, 5.894], [4.718, 0.589, 5.911], [1.572, 5.1, 7.704], [4.72, 5.1, 7.704], [1.572, 10.207, 7.707], [4.721, 10.207, 7.708], [4.721, 8.314, 7.712], [1.571, 8.314, 7.712], [4.724, 3.211, 7.74], [1.567, 3.211, 7.74], [3.146, 7.641, 8.575], [6.291, 7.64, 8.583], [3.145, 5.68, 8.622], [3.145, 0.583, 8.631], [6.291, 5.673, 8.632], [6.291, 0.587, 8.642], [3.146, 2.54, 8.613], [6.291, 2.543, 8.642], [3.147, 5.096, 10.406], [3.146, 10.218, 10.422], [6.292, 5.093, 10.42], [3.146, 8.325, 10.408], [0.001, 10.223, 10.434], [0.001, 8.329, 10.418], [3.146, 3.215, 10.445], [6.291, 3.21, 10.521], [1.574, 5.689, 11.302], [4.718, 5.688, 11.302], [4.712, 0.609, 11.339], [1.577, 7.682, 11.315], [4.716, 7.682, 11.315], [1.579, 0.609, 11.342], [1.597, 2.63, 11.443], [4.694, 2.631, 11.444], [1.575, 5.616, 13.256], [4.717, 5.615, 13.256], [4.732, 0.538, 13.29], [1.547, 0.536, 13.297], [6.286, 1.391, 13.687], [6.282, 8.183, 13.691], [3.137, 8.162, 13.699], [3.141, 3.115, 13.94], [-0.009, 3.443, 14.589], [3.153, 6.15, 15.875], [0.011, 6.286, 15.919], [3.156, 9.339, 16.339], [0.012, 9.376, 16.415], [0.003, 2.126, 17.182], [3.147, 2.102, 16.974], [4.716, 7.48, 18.21], [1.595, 7.482, 18.211], [0.019, 4.846, 18.579], [3.164, 4.82, 18.572], [0.014, 9.952, 19.364], [3.16, 9.975, 19.303], [4.708, 2.385, 19.672], [1.596, 2.386, 19.668], [0.011, 7.132, 20.722], [3.154, 7.152, 20.719], [0.009, 4.155, 21.457], [3.145, 4.172, 21.457], [0.005, 1.229, 22.078], [3.153, 1.239, 22.075], [4.725, 6.01, 23.076], [1.577, 6.016, 23.109], [-0.002, 8.641, 23.401], [3.164, 8.647, 23.401], [0.001, 3.5, 24.41], [3.16, 3.503, 24.413], [4.723, 0.961, 24.638], [1.583, 0.944, 24.613], [0.036, 6.299, 25.553], [3.119, 6.306, 25.551]]}, "structure_relaxed_in_r2scan": {"lattice_angstrom": [[6.291, 0.0, 0.0], [0.0, 10.195, 0.0], [1.58, 1.395, 41.451]], "species": ["In", "In", "In", "In", "In", "In", "In", "In", "Ti", "Ti", "Ti", "Ti", "N", "N", "N", "Ga", "Ga", "Ga", "Ga", "N", "N", "Al", "Al", "N", "N", "N", "N", "Al", "Al", "N", "N", "N", "N", "Ga", "Ga", "Ga", "Ga", "Al", "N", "Al", "N", "Al", "N", "Al", "N", "Ga", "N", "Ga", "N", "Ga", "N", "Ga", "N", "Al", "N", "Al", "N", "Al", "N", "Al", "N", "Ga", "N", "Ga", "N", "Ga", "N", "Ga", "N", "Al", "N", "Al", "N", "Al", "N", "Al", "N", "Ga", "N", "Ga", "N", "Ga", "N", "Ga", "N", "Al", "N", "Al", "N", "Al", "N", "Al", "N", "Ga", "N", "Ga", "N", "Ga", "N", "Ga", "N", "Al", "N", "Al", "N", "Al", "N", "Al", "N", "Ga", "N", "Ga", "N", "Ga", "N", "Ga", "N", "Al", "Al", "Al", "Al", "N", "N", "N", "N", "Ga", "Ga", "N", "N", "N", "N", "Ga", "Ga", "Al", "Al", "Al", "N", "Al", "N", "N", "N", "N", "N", "N", "Ga", "Ga", "N", "Ga", "Ga", "Ti", "Ti", "Ti", "Ti", "N", "In", "In", "In", "In", "In", "In", "In", "In", "In", "In", "Ti", "Ti", "In", "In", "In", "In", "Ti", "Ti", "In", "In", "In", "In", "In", "In", "Ti", "Ti", "In", "In", "In", "In", "Ti", "Ti", "In", "In"], "cartesian_positions_angstrom": [[4.738, 7.958, -15.186], [1.557, 7.958, -15.183], [1.581, 0.688, -14.298], [4.712, 0.684, -14.297], [3.15, 6.098, -13.673], [1.482, 3.473, -13.254], [4.808, 3.472, -13.256], [0.0, 8.348, -12.733], [6.291, 0.803, -11.595], [3.145, 10.231, -11.552], [6.29, 5.602, -11.52], [3.146, 4.858, -11.253], [3.145, 8.453, -11.214], [1.581, 0.649, -10.458], [4.71, 0.65, -10.458], [4.543, 2.686, -10.507], [1.747, 2.685, -10.507], [4.732, 7.679, -10.487], [1.559, 7.678, -10.486], [4.723, 5.679, -10.362], [1.568, 5.678, -10.364], [1.57, 10.214, -8.651], [4.721, 10.214, -8.651], [4.735, 8.318, -8.652], [1.556, 8.318, -8.652], [4.728, 3.212, -8.605], [1.562, 3.212, -8.605], [4.73, 5.094, -8.56], [1.561, 5.094, -8.561], [3.145, 0.58, -7.73], [6.291, 0.575, -7.728], [3.145, 5.694, -7.695], [-0.0, 5.695, -7.679], [3.145, 7.656, -7.746], [6.291, 2.53, -7.73], [6.291, 7.654, -7.722], [3.145, 2.543, -7.72], [3.145, 0.009, -5.91], [3.145, 8.308, -5.916], [3.145, 5.107, -5.89], [3.145, 3.211, -5.899], [-0.0, 0.01, -5.907], [-0.0, 8.311, -5.902], [0.0, 5.1, -5.884], [0.0, 3.206, -5.899], [1.573, 7.647, -4.994], [1.573, 5.681, -4.994], [1.573, 2.55, -4.994], [1.573, 0.584, -4.994], [4.718, 7.647, -4.994], [4.718, 5.681, -4.994], [4.718, 2.55, -4.994], [4.718, 0.584, -4.994], [4.718, 0.012, -3.178], [4.718, 8.314, -3.178], [4.718, 5.109, -3.178], [4.718, 3.217, -3.178], [1.573, 0.012, -3.178], [1.573, 8.314, -3.178], [1.573, 5.109, -3.178], [1.573, 3.217, -3.178], [3.145, 7.647, -2.27], [3.145, 5.681, -2.27], [3.145, 2.55, -2.27], [3.145, 0.584, -2.27], [0.0, 7.647, -2.27], [0.0, 5.681, -2.27], [0.0, 2.55, -2.27], [0.0, 0.584, -2.27], [0.0, 0.012, -0.454], [0.0, 8.314, -0.454], [0.0, 5.109, -0.454], [0.0, 3.217, -0.454], [3.145, 0.012, -0.454], [3.145, 8.314, -0.454], [3.145, 5.109, -0.454], [3.145, 3.217, -0.454], [4.718, 7.647, 0.454], [4.718, 5.681, 0.454], [4.718, 2.55, 0.454], [4.718, 0.584, 0.454], [1.573, 7.647, 0.454], [1.573, 5.681, 0.454], [1.573, 2.55, 0.454], [1.573, 0.584, 0.454], [1.573, 0.012, 2.27], [1.573, 8.314, 2.27], [1.573, 5.109, 2.27], [1.573, 3.217, 2.27], [4.718, 0.012, 2.27], [4.718, 8.314, 2.27], [4.718, 5.109, 2.27], [4.718, 3.217, 2.27], [0.0, 7.647, 3.178], [0.0, 5.681, 3.178], [0.0, 2.55, 3.178], [0.0, 0.584, 3.178], [3.145, 7.647, 3.178], [3.145, 5.681, 3.178], [3.145, 2.55, 3.178], [3.145, 0.584, 3.178], [3.145, 0.012, 4.994], [3.145, 8.314, 4.994], [3.145, 5.109, 4.994], [3.145, 3.217, 4.994], [0.0, 0.012, 4.994], [0.0, 8.314, 4.994], [0.0, 5.109, 4.994], [0.0, 3.217, 4.994], [1.572, 7.648, 5.898], [1.572, 5.685, 5.897], [1.569, 2.552, 5.909], [1.572, 0.59, 5.9], [4.718, 7.648, 5.898], [4.719, 5.685, 5.897], [4.722, 2.552, 5.909], [4.719, 0.59, 5.9], [1.571, 5.107, 7.713], [4.72, 5.107, 7.713], [1.57, 10.211, 7.718], [4.72, 10.211, 7.718], [4.72, 8.315, 7.708], [1.57, 8.315, 7.708], [4.728, 3.213, 7.729], [1.563, 3.213, 7.729], [3.145, 7.65, 8.608], [6.291, 7.646, 8.612], [3.145, 5.692, 8.602], [3.145, 0.589, 8.616], [6.291, 5.682, 8.62], [6.291, 0.596, 8.626], [3.145, 2.544, 8.624], [6.29, 2.551, 8.673], [3.145, 5.108, 10.411], [3.144, 10.232, 10.441], [6.291, 5.106, 10.44], [3.145, 8.338, 10.414], [0.0, 10.242, 10.451], [0.0, 8.343, 10.412], [3.144, 3.232, 10.412], [6.29, 3.222, 10.522], [1.579, 5.707, 11.272], [4.712, 5.707, 11.272], [4.71, 0.632, 11.314], [1.57, 7.704, 11.367], [4.72, 7.703, 11.365], [1.58, 0.631, 11.318], [1.61, 2.653, 11.473], [4.679, 2.656, 11.473], [1.622, 5.6, 13.212], [4.672, 5.6, 13.213], [4.756, 0.545, 13.276], [1.526, 0.539, 13.287], [6.288, 1.436, 13.669], [6.288, 8.192, 13.693], [3.147, 8.203, 13.707], [3.146, 3.077, 13.927], [0.003, 3.473, 14.691], [3.149, 6.19, 15.863], [0.01, 6.327, 15.911], [3.153, 9.352, 16.391], [0.016, 9.443, 16.399], [0.011, 2.087, 17.216], [3.155, 2.014, 17.116], [4.713, 7.406, 18.2], [1.595, 7.41, 18.202], [0.01, 4.819, 18.561], [3.153, 4.8, 18.539], [0.008, 9.942, 19.321], [3.153, 9.935, 19.315], [4.704, 2.395, 19.665], [1.608, 2.387, 19.668], [0.014, 7.174, 20.712], [3.147, 7.173, 20.717], [0.018, 4.177, 21.452], [3.142, 4.184, 21.455], [0.009, 1.232, 22.039], [3.157, 1.234, 22.046], [4.726, 6.061, 23.047], [1.581, 6.054, 23.077], [-0.013, 8.672, 23.372], [3.176, 8.674, 23.372], [-0.002, 3.53, 24.398], [3.167, 3.533, 24.403], [4.728, 0.983, 24.582], [1.582, 0.954, 24.592], [0.057, 6.306, 25.512], [3.105, 6.312, 25.512]]}}], "notes_on_the_results": {"notes": ["the search could add or remove atoms at the chemical potentials given, as if from a reservoir, and the interface energy includes what that gained; had the two crystals been their only source, with pure elements left over or the alloy's proportions shifted, the same cells would give 1.11 J/m², or less if those elements reacted in turn"]}, "run_times": ["structure search with the learned potential PET-MAD (188 atoms): 1,170 s on 16 vCPUs (AMD EPYC).", "r²SCAN relaxation in our DFT code (188 atoms): 288 s on 16 vCPUs (AMD EPYC).", "r²SCAN single point in our DFT code (188 atoms): 1,547 s on 16 vCPUs (AMD EPYC)."]}